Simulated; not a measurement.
{"formula": "LaPd3P2", "space_group": "C2/m", "property": "relaxed structure and formation energy", "method": {"name": "r²SCAN", "program": "dft", "known_error": "On compounds other than oxides and halides in our tests, it missed measured formation enthalpies by 0.06 eV per atom and volumes by 1.6% on average. Its competing phases and elements may have used any of our builds. Put on one zero, their energies agreed within 0.13 meV per atom in nine of ten, but about one magnetic run in fifty ended in another state."}, "notes": ["A learned potential took the relaxation's first steps, and DFT finished it. No distortion of lower symmetry was looked for, except any that an order of spins or orbitals brings, so the crystal may be unstable against one.", "The hull is built from a list of measured and predicted phases of these elements, in the same method. Most of those were relaxed by a learned potential and then loosely by DFT, which in a few left the potential's cell as it was.", "In our tests the cohesive energies of 22 transition metals missed by 0.4 eV per atom on average, and a compound carries its elements' errors in proportion.", "The states at the Fermi level are averaged over about 0.1 eV.", "A label such as La1 counts that element's sites, in the structure's order.", "The formation energy is relative to double hcp La, fcc Pd (ferromagnetic in r²SCAN, unlike the real metal; the moments lower that metal by about 10 meV per Pd atom) and black P (measured enthalpies usually start from red P or else from white P, which lies higher).", "Our list of phases has no other structure of this formula, so none was compared."], "values": {"formation_energy_eV_per_atom": -0.998, "energy_above_hull_meV_per_atom": 20, "cohesive_energy_eV_per_atom": 4.83, "band_gap_eV": 0.0, "states_at_fermi_level_per_eV_per_atom": 0.42, "unenhanced_sommerfeld_coefficient_mJ_per_K2_per_mol_of_atoms": 1.0, "density_g_per_cm3": 8.31, "volume_Å3_per_atom": 17.32, "magnetic_order": "none", "dimensions_of_bonding": 3, "is_polar": false, "nearest_neighbours_Å": {"Pd–P": 2.31, "La–P": 3.08}, "neighbours": {"La1": "6 P at 3.14 Å and 6 Pd (2 at 3.16 and 4 at 3.22 Å) [LaP₆ octahedron, angles 80 to 100°]", "La2": "6 P (2 at 3.08, 2 at 3.16 and 2 at 3.17 Å) and 11 Pd at 3.16 to 3.64 Å [LaP₆ trigonal prism; 1 more P at 4.03 Å]", "Pd1": "4 P (2 at 2.39 and 2 at 2.67 Å), 4 Pd at 2.86 Å and 4 La at 3.35 Å", "Pd2": "4 P at 2.51 Å, 5 Pd (1 at 2.81, 2 at 2.86 and 2 at 2.94 Å) and 3 La (1 at 3.16, 1 at 3.21 and 1 at 3.49 Å)", "Pd3": "4 P (1 at 2.31, 1 at 2.52 and 2 at 2.71 Å), 5 Pd (1 at 2.81, 2 at 2.83 and 2 at 2.84 Å) and 2 La at 3.16 Å [PdP₄ tetrahedron, uneven bonds, angles 97 to 121°]", "Pd4": "4 P (2 at 2.47 and 2 at 2.53 Å), 3 Pd (1 at 2.73 and 2 at 3.06 Å) and 5 La (2 at 3.23, 1 at 3.56 and 2 at 3.63 Å) [PdP₄ tetrahedron, angles 105 to 114°]", "Pd5": "4 P (1 at 2.35, 2 at 2.57 and 1 at 2.77 Å), 5 Pd (1 at 2.73, 2 at 2.83 and 2 at 2.94 Å) and 3 La (2 at 3.22 and 1 at 3.33 Å)", "P1": "6 Pd at 2.47 to 2.57 Å and 3 La (1 at 3.14 and 2 at 3.17 Å)", "P2": "7 Pd at 2.31 to 2.71 Å and 2 La at 3.16 Å", "P3": "5 Pd at 2.47 to 2.77 Å and 4 La (2 at 3.08 and 2 at 3.14 Å)"}, "lowest_mixture_of_other_formulas": [{"formula": "La2Pd4P3", "space_group": "I-4m2", "share_of_atoms": 0.75, "formation_energy_eV_per_atom": -1.188, "structure_is_by_analogy": true}, {"formula": "Pd3P", "space_group": "Pnma", "share_of_atoms": 0.2, "formation_energy_eV_per_atom": -0.509, "structure_is_from": "the Materials Project"}, {"formula": "PdP2", "space_group": "C2/c", "share_of_atoms": 0.05, "formation_energy_eV_per_atom": -0.497, "structure_is_from": "the Materials Project"}], "energy_above_that_mixture_meV_per_atom": 20}, "structure": {"cell": {"a": 16.393, "b": 4.053, "c": 9.896, "beta": 108.5}, "sites": [["La", "2a", 0, 0, 0], ["La", "4i", 0.1531, 0, 0.7028], ["Pd", "2d", 0, 0.5, 0.5], ["Pd", "4i", 0.0486, 0, 0.3361], ["Pd", "4i", 0.2282, 0, 0.394], ["Pd", "4i", 0.3235, 0, 0.0332], ["Pd", "4i", 0.3666, 0, 0.7883], ["P", "4i", 0.2015, 0, 0.1285], ["P", "4i", 0.3665, 0, 0.5506], ["P", "4i", 0.4659, 0, 0.2181]], "relaxed_in": "r²SCAN", "before_relaxation": {"source": "a calculated one from the Alexandria database", "space_group": "C2/m", "cell": {"a": 16.437, "b": 4.064, "c": 9.946, "beta": 108.51}, "sites": [["La", "2a", 0, 0, 0], ["La", "4i", 0.1527, 0, 0.7013], ["Pd", "2d", 0, 0.5, 0.5], ["Pd", "4i", 0.0474, 0, 0.3354], ["Pd", "4i", 0.2274, 0, 0.3933], ["Pd", "4i", 0.323, 0, 0.0336], ["Pd", "4i", 0.3681, 0, 0.7902], ["P", "4i", 0.2015, 0, 0.1294], ["P", "4i", 0.3664, 0, 0.5507], ["P", "4i", 0.4654, 0, 0.2169]]}}, "notes_on_the_results": {"notes": ["Through its 6 P, La1 shares edges with 4 La and 10 Pd, and corners with 8 La (La–P–La 137 to 150°) and 12 Pd. Through its 6 P, La2 shares faces with 2 La, edges with 1 La and 11 Pd, and corners with 4 La (La–P–La 137 to 150°) and 14 Pd. Through its 4 P, each Pd shares edges with 3 to 5 La and 3 to 7 Pd, and corners with 3 to 6 La and 6 to 13 Pd (Pd–P–Pd 97 to 146°).", "The relaxed crystal is itself among the listed phases, one from Alexandria.", "No lower state came from starting with parallel spins."]}, "run_times": {"relaxation_and_ground_state": ["The learned potential PET-MAD, first guess at the structure, which DFT may not use (18 atoms): 13 s on 4 vCPUs (Intel Xeon).", "r²SCAN single point, 3 runs (18 atoms): from 8 s (108 k-points, light settings) to 13 s (108 k-points, spin-polarised, light settings) on 16 vCPUs (AMD EPYC), summing to 31 s.", "r²SCAN single point, 2 runs (18 atoms): 54 s (108 k-points, spin-polarised, light settings) and 71 s (288 k-points) on 4 vCPUs (Intel Xeon).", "r²SCAN relaxation (18 atoms, 120 k-points, 8 steps): 19 s on 16 vCPUs (AMD EPYC).", "r²SCAN single point with band energies (18 atoms, 144 k-points, bands at 225 k-points): 24 s on 16 vCPUs (AMD EPYC).", "Together these used 29 vCPU-minutes."]}}